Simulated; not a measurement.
{"formula": "Cs3AgHg2Cl8", "space_group": "P-3m1", "property": "effective masses", "method": {"name": "r²SCAN+rVV10 without spin–orbit coupling or phonons, as the bare bands' conductivity masses, averaged over each edge's carriers at 300 K", "program": "The DFT code and BoltzTraP2 26.3.1", "known_error": "In our tests against HSE06 with spin–orbit coupling, r²SCAN's mean masses were 8% off for the electrons of 12 semiconductors and 13% off for the holes of nine, which were mostly too light."}, "notes": ["A carrier's mass is the harmonic mean over directions.", "The distance to the next band is the least at one k-point, among the states within 0.1 eV of the edge.", "Spin–orbit coupling on its heavy atoms can change the masses markedly.", "Spin–orbit coupling splits a degenerate valence top, and can make the holes' density-of-states mass lighter.", "The remaining notes are on the crystal's structure and ground state.", "r²SCAN+rVV10 puts Cu's and Ag's filled d levels too high, so such a compound's gap is typically 1 to 2 eV too narrow, and can close."], "structure": {"cell": {"a": 7.286, "c": 9.787}, "sites": [["Cs", "1a", 0, 0, 0], ["Cs", "2d", "1/3", "2/3", 0.3936], ["Ag", "1b", 0, 0, 0.5], ["Hg", "2d", "1/3", "2/3", 0.8128], ["Cl", "2d", "1/3", "2/3", 0.0575], ["Cl", "6i", 0.1602, 0.8398, 0.6798]], "relaxed_in": "r²SCAN+rVV10", "starting_structure": "a calculated one from the Alexandria database"}, "values": {"electron_mass_mₑ": 0.46, "electron_masses_by_direction_mₑ": {"in the ab plane": 0.39, "along c": 0.69}, "electron_density_of_states_mass_mₑ": 0.45, "effective_density_of_conduction_states_at_300_K_per_cm3": 7.7e+18, "conduction_bottom_at": "Γ", "distance_to_the_next_conduction_band_eV": 0.84, "hole_mass_mₑ": 2.5, "hole_masses_by_direction_mₑ": {"in the ab plane": 1.8, "along c": 13}, "hole_density_of_states_mass_mₑ": 11, "effective_density_of_valence_states_at_300_K_per_cm3": 8.8e+20, "valence_top_at": "Γ", "distance_to_the_next_valence_band_eV": 0.0}, "ground_state": {"method": "r²SCAN+rVV10", "program": "dft", "energy_above_hull_meV_per_atom": 32, "magnetic_order": "none"}, "notes_on_the_results": {"notes": ["Two bands meet at the valence top, to within 5 meV."]}, "run_times": {"this_property": ["r²SCAN+rVV10 single point with band energies, 6 runs (14 atoms, 36 k-points): from 9 s (bands at 24 k-points) to 46 s (bands at 320 k-points) on 16 vCPUs (Intel Xeon), summing to 2.7 min.", "r²SCAN+rVV10 single point with band energies (14 atoms, 36 k-points, bands at 1 k-point): 14 s on 4 vCPUs (Intel Xeon).", "BoltzTraP2, band interpolation and Boltzmann transport (14 atoms, 3 bands, 427 irreducible k-points): 8 s on 4 vCPUs (AMD EPYC).", "Together these used 45 vCPU-minutes."]}}